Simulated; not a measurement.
{"formula": "MnCoIrGa", "space_group": "F-43m", "property": "magnetic moments under pressure", "method": {"name": "r²SCAN, from cells of slightly less and more volume with the shape and atoms relaxed, at 0 K", "program": "dft", "known_error": "In our tests of r²SCAN on three strongly magnetic metals, the net moment's fall with pressure was within 12% of the measured one in two of them, but three times too small in YFe₂, and in 29 crystals whose d ln m/d ln V was 1 or more, another meta-GGA found no magnetic order in half, and typically differed by a factor of two in the rest."}, "notes": ["The values leave out spin–orbit coupling.", "The remaining notes are on the crystal's structure and ground state.", "r²SCAN can give a metal moments that are too large, or that the real one lacks, and can choose the wrong order."], "caution": "The crystal's structure or ground state is in some doubt; see the notes after the results.", "values": {"log_moment_slope_with_log_volume": 0.73, "hydrostatic_bulk_modulus_GPa": 187}, "structure": {"cell": {"a": 5.945}, "sites": [["Mn", "4a", 0, 0, 0], ["Co", "4c", 0.25, 0.25, 0.25], ["Ir", "4d", 0.75, 0.75, 0.75], ["Ga", "4b", 0.5, 0.5, 0.5]], "relaxed_in": "r²SCAN", "starting_structure": "a calculated one from the Open Quantum Materials Database"}, "ground_state": {"method": "r²SCAN", "program": "dft", "energy_above_hull_meV_per_atom": 0, "magnetic_order": "antiferromagnetic"}, "notes_on_the_results": {"notes": ["With 2% less and more volume (steps of 0.02 in ln V), and the shape and atoms relaxed, in the same magnetic order, the pressure changes by +3.93 and −3.56 GPa, which is a bulk modulus of 187 GPa.", "The integral of the spin density's size, which is 1.44 μB per atom, changes by −1.48% when squeezed and by +1.44% when stretched, so d ln m/d ln V is 0.73.", "The remaining notes are on the crystal's structure and ground state.", "In its magnetic order, a distortion strains the crystal by up to 0.5% and shifts atoms by up to 0.03 Å, which is averaged out in the structure that is given."]}, "run_times": {"this_property": ["r²SCAN relaxation in a fixed cell, 5 runs (8 atoms, 864 k-points, spin-polarised): from 17 s (1 step) to 37 s (5 steps) on 16 vCPUs (AMD EPYC), summing to 2.3 min."]}}